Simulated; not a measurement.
{"formula": "Sr3BN3", "space_group": "P4/mmm", "property": "point defect", "of": {"defect": "interstitial B"}, "method": {"name": "DD-RSH-CAM supercell at one k-point, with the atoms held where r²SCAN left them after a search in PBEsol, and corrected for its size", "program": "VASP 6.6.1, with our DFT code for the band gap and the permittivities, and pydefect 0.10.1 for the correction"}, "notes": ["VASP then ran DD-RSH-CAM on four of the defect's structures and on the perfect cell, with the atoms held. Those are the states that were stable in r²SCAN or might become so, and the hybrid hasn't tested any other charge. The valence-band top is the perfect cell's highest level, moved by r²SCAN's step from its k-point to the true top, and the gap of 1.8 eV is DD-RSH-CAM's by our DFT code. DD-RSH-CAM's share of exact exchange falls from 100% at short range to 20% at long range, which is the inverse of the crystal's electronic permittivity, and is half way between at 0.4 Å.", "Only its likeliest places were calculated, so a lower one may have been missed. Only the nearest neighbours are listed, so longer bonds may be left out.", "A shallow level's depth isn't the hybrid's own, since the model takes its mass and permittivity from the study in r²SCAN."], "caution": "Some of these results are doubtful; see the notes after them.", "structure": {"cell": {"a": 3.825, "c": 8.395}, "sites": [["Sr", "1a", 0, 0, 0], ["Sr", "2h", 0.5, 0.5, 0.2858], ["B", "1b", 0, 0, 0.5], ["N", "1c", 0.5, 0.5, 0], ["N", "2g", 0, 0, 0.3392]], "relaxed_in": "r²SCAN", "starting_structure": "a calculated one from the Open Quantum Materials Database"}, "values": {"host_band_gap_eV": 1.8, "stable_charges": [3, 2, 1, 0], "further_charges_may_be_stable": true, "transition_levels": [{"charges": "+3/+2", "above_valence_band_eV": 1.69, "below_conduction_band_eV": 0.11, "kind": "shallow donor"}, {"charges": "+2/+1", "above_valence_band_eV": 1.75, "below_conduction_band_eV": 0.05, "kind": "shallow donor"}, {"charges": "+1/0", "above_valence_band_eV": 1.78, "below_conduction_band_eV": 0.01, "kind": "shallow donor"}]}, "ground_state": {"method": "r²SCAN", "program": "our DFT code", "energy_above_hull_meV_per_atom": 0, "magnetic_order": "none"}, "notes_on_the_results": {"notes": ["Charges from +3 to +1 were calculated, in a supercell of 56 atoms whose images lie 10.8 Å apart. There, at one mean-value k-point, away from Γ, VASP relaxed about 22 defect structures with PBEsol, and then, with r²SCAN, the best at each charge that the defect held. A relaxation stops, often at its first step in the second functional, once it is predicted to gain under 4 meV more in the first or 8 meV in the second, and that gain is counted. One that runs out of steps may have up to 50 meV left. The size correction (after Kumagai and Oba) uses a static permittivity of 17 to 21 by axis.", "As the Fermi level rises through the gap, the defect's charge goes from +3 to +2, then +1, then 0. (+3/+2) is shallow: no deeper state of its electron was found, and a hydrogen-like model with a calculated band mass of 0.33 free-electron masses binds it by roughly 0.11 eV. (+2/+1) is shallow: no deeper state of its electron was found, and a hydrogen-like model with a calculated band mass of 0.33 free-electron masses binds it by roughly 0.049 eV. (+1/0) is shallow: no supercell had that charge, and a hydrogen-like model with a calculated band mass of 0.33 free-electron masses binds it by roughly 0.012 eV. No negative state was found to be stable in the gap.", "At a charge of +3, it has 2 N at 1.34 Å.", "In DD-RSH-CAM some of the charge is in a band at a charge of +2 and +1, so those are left out.", "No run was made at a charge of 0, so a deeper state there isn't ruled out. No run was made at a negative charge, since the search stops where PBEsol shows no level of the defect's own for more electrons, so such a state isn't ruled out.", "These further numbers aren't settled. States at a charge of +2 and +1 aren't counted, since some of the charge is in a band. If they are counted, then by DD-RSH-CAM's own states, at +3, +2 and +1, (+3/+2) lies 0.09 eV below the conduction-band bottom, and (+2/+1) lies 0.19 eV inside the conduction band. The energy of so spread an electron depends on the cell. At its one k-point, the perfect crystal's lowest empty level lies 0.78 eV above the conduction-band bottom, and the electron gains up to 0.35 eV by exchange with itself.", "The search started with this B in the crystal's open spaces, in a bond, and sharing a site with an atom of each element, though the outermost charges may have begun only in the open spaces. Where that left a charge with several likely forms, r²SCAN relaxed each, and chose among them. At +3 the hybrid was also run on a form or spin that lay a little higher, and took the lower by its own energies. A lower form that none of the starts leads to isn't ruled out.", "The remaining notes are on the crystal's structure and ground state.", "At its size, the gap in r²SCAN is typically 20 to 40% too narrow, by our tests, and can be under half the real one."], "on_the_method": {"known_error": "This sort of defect wasn't checked systematically, but donors' levels deeper than 0.1 eV were 0.4 eV from measured ones on average, and anion vacancies' 0.2 eV."}}, "run_times": {"this_property": ["Our DFT code, r²SCAN DFPT permittivity and Born charges with their ground state (7 atoms, 192 k-points, 605-point k-mesh for the density and further k-points of its own for the field's response): 17 s on 16 vCPUs (AMD EPYC).", "Our DFT code, RPA@r²SCAN dielectric matrix at one q-point with its ground state (7 atoms, 4 k-points, 1,102 empty bands, 150 eV screening cutoff): 11 s on 16 vCPUs (Intel Xeon).", "Our DFT code, DD-RSH-CAM single point (7 atoms, 128 k-points): 33 s on 16 vCPUs (Intel Xeon).", "Our DFT code, r²SCAN single point (7 atoms, 72 k-points): 6 s on 4 vCPUs (Intel Xeon).", "Our DFT code, HSE06 single point (7 atoms, 128 k-points): 18 s on 16 vCPUs (Intel Xeon).", "Our DFT code, r²SCAN single point with band energies (7 atoms, 144 k-points, bands at 4 k-points): 8 s on 4 vCPUs (Intel Xeon).", "Our DFT code, r²SCAN DFPT Γ-point phonons, permittivity and Born charges with their ground state (7 atoms, 192 k-points, 605-point k-mesh for the density and further k-points of its own for the field's response): 23 s on 16 vCPUs (AMD EPYC).", "pydefect, finite-size charge corrections, 32 runs: 2 to 4 s each on 4 vCPUs, summing to 89 s.", "Its runs, timed or not, include those on the perfect crystal, and the semilocal search for the defect's structures."]}}